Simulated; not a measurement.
{"formula": "BaNiRuP2", "space_group": "I-4m2", "property": "magnetocrystalline anisotropy and orbital moments", "method": {"name": "r²SCAN with spin–orbit coupling, in the projected form, by second variation, summed by tetrahedra", "program": "dft", "known_error": "On 20 ferromagnetic metals in our tests, given their measured structures and orders, it had the measured easy direction for 16 and the anisotropy constant within a factor of two for 10, but another order can reverse its sign. r²SCAN has no unique form for spins that can tilt. On 60 random magnets with small cells, in the DFT code but with smearing, older PAW data and coarser k-meshes, the spin–orbit part in its multicollinear form, which we trust less, differed from the projected form's by a median of 21%, and had the other sign for 6. In the projected form, second variation came within 10% of self-consistent runs for 56 of the 58 of those that had both."}, "notes": ["The anisotropy is for 0 K, and includes the dipolar energy. We haven't tested the orbital moments against measurements."], "caution": "The crystal's structure or ground state is in some doubt; see the notes after the results.", "structure": {"cell": {"a": 3.872, "c": 12.713}, "sites": [["Ba", "2a", 0, 0, 0], ["Ni", "2c", 0, 0.5, 0.25], ["Ru", "2d", 0, 0.5, 0.75], ["P", "4e", 0, 0, 0.346]], "relaxed_in": "r²SCAN", "starting_structure": "a calculated one from the Alexandria database"}, "values": {"anisotropy_constant_MJ_per_m3": -0.19, "anisotropy_energy_meV_per_magnetic_atom": -0.056, "easy_plane_at_right_angles_to": "c", "direction_is_clear_of_the_k_point_error": true, "spin_magnetisation_T": 0.07, "orbital_moments_μB": {"spins along c": {"Ni": 0.008, "Ru": -0.018, "P": 0.003}, "spins along a": {"Ni": 0.005, "Ru": -0.002, "P": 0.001}}}, "ground_state": {"method": "r²SCAN", "program": "dft", "energy_above_hull_meV_per_atom": 37, "magnetic_order": "ferromagnetic", "kind_of_order_is_decided_in_this_method": false}, "notes_on_the_results": {"notes": ["Spin–orbit coupling is added to the collinear state by second variation. In r²SCAN the spin moments within atomic spheres are Ni 0.28, Ru 0.19 μB. The magnetic atoms are taken to be those of Ni and Ru.", "The spins lie in the plane at right angles to c. Along c they cost 0.056 meV per magnetic atom more, so K = −0.190 MJ/m³, to within about 0.013 from the k-points and how they are summed.", "In meV per magnetic atom, the energy along a less that along c is made of −0.048 from spin–orbit coupling in second variation with smearing, −0.008 from removing the smearing and −0.001 from the dipolar fields between the atoms (without a sample's shape). Half the change in each element's spin–orbit energy is Ba −0.007, Ni −0.003, Ru −0.037, P +0.001. That splits what two elements cause together equally between them, and would add up to the first part if second order were exact.", "Orbital moments are means over a site's atoms, projected on orthogonalised (Löwdin) atomic orbitals, in second variation, and positive where parallel to the atom's spin.", "The anisotropy field 2|K|/M would be 7.1 T, but no field, magnetic hardness or energy product is given as a value where μ₀M is under 0.2 T.", "The dipolar part is summed over the spin density of the run without spin–orbit coupling. It leaves out each atom's field on itself, taking an atom to be all the points that lie nearest to it. With touching spheres as the atoms, it would be +0.000 meV per magnetic atom, in place of −0.001.", "In its projected form, r²SCAN sees the spin density only along the direction that is being tested, so a tilt of the spins away from that direction has no exchange field.", "The finest k-mesh has 4,096 points. The directions' energies are summed on it by tetrahedra, which have no smearing but converge more slowly with the k-mesh. The density, the spin and orbital moments and the elements' shares have a Gaussian smearing of 0.1 eV. The PAW data and the cutoff, of 528 eV, are the defaults of the DFT code.", "The remaining notes are on the crystal's structure and ground state.", "The magnetic order is undecided, since the lowest states are too close to rank with confidence. DFT often gives a metal weak moments that the real one lacks, so this one's may not be real."]}, "run_times": {"this_property": ["r²SCAN single point (5 atoms, 512 k-points, spin-polarised): 24 s on 4 vCPUs (Intel Xeon).", "NumPy and SciPy, dipolar sum over the spin density: 2 s on 4 vCPUs (Intel Xeon).", "r²SCAN single point with force-theorem magnetic anisotropy, continued from the converged state, 2 runs (5 atoms, 512 k-points, spin-polarised): 46 s and 2.4 min (4,096-point k-mesh for the non-self-consistent bands) on 4 vCPUs (Intel Xeon).", "Together these used 14 vCPU-minutes."]}}